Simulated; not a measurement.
{"formula": "SrZnOsO5", "space_group": "P-1", "property": "orbital make-up of the electronic states", "method": {"name": "r²SCAN, with Löwdin's projections of the states", "program": "our DFT code", "known_error": "In our tests on 61 crystals, our DFT code and VASP agreed within 0.05 eV on a centre and 1 point on a share nine times in ten, but another choice of orbitals often changes a share by 10 to 60% of itself, and typically moves a centre by 0.1 eV, or by 0.3 for an early metal's d and 0.7 for a metal's p."}, "notes": ["Our DFT code projects the states on free atoms' orbitals, made orthogonal by Löwdin's method, and our own script averages over energy, so counts and shares are approximate.", "A shell's centre is the mean energy of the middle 80% of its filled states, over all its element's atoms, and its marks are the means around their 10% and 90% points. Its count includes its share of the bonds, so a formally empty shell has one too.", "What a shell has below the lowest energy that is counted, as in the 2s bands of N, O and F, is left out, so its count can be short.", "In our tests against measurement (in arXiv:1505.05245 and arXiv:2007.11150), r²SCAN put the d states of Zn and Cd 1.6 to 3.2 eV too high.", "Energies are from the Fermi level, and states are counted down to −12 eV, or −17 for Zn 3d. A shell may have gaps between its marks, so its centre is a mean and needn't be a level. Weight in a distant band can pull a mark far out, and the centre too.", "Densities of states are of both spins, and are converged to about 5%, except beside narrow peaks and in dips. Those at the Fermi level are averaged over about 0.1 eV, so beside a steep edge they take in its tail.", "The rest of the states lies in shells that aren't named, such as most elements' outer s, or in no orbital, as between the atoms. Most metals' empty p shells aren't projected on, so their neighbours' counts and shares take in part of that weight.", "The empty d shell of Sr is projected on for the shares, and not for the counts.", "The d shell of Sr is wide enough to take in part of the neighbours' states, so its weight at the Fermi level can be too high.", "These states are calculated without spin–orbit coupling, which would split Os 5d.", "The remaining notes are on the crystal's structure and ground state.", "Without a U, r²SCAN can turn an insulating oxide or halide with moments into a metal.", "The magnetic orders were compared without spin–orbit coupling, which is strong on Os, and can change which is lowest.", "r²SCAN can give a metal moments that are too large, or that the real one lacks, and can choose the wrong order."], "caution": "The crystal's structure or ground state is in some doubt; see the notes after the results.", "values": {"filled_shells": {"Zn 3d": {"electrons_per_atom": 9.9, "centre_eV": -5.84, "lower_mark_eV": -7.0, "upper_mark_eV": -3.5}, "Os 5d": {"electrons_per_atom": 5.0, "centre_eV": -5.43, "lower_mark_eV": -7.9, "upper_mark_eV": -0.4}, "O 2p": {"electrons_per_atom": 5.0, "centre_eV": -3.94, "lower_mark_eV": -7.2, "upper_mark_eV": -1.8}}, "states_at_the_fermi_level_per_eV_per_atom": 0.26, "mean_states_per_eV_per_atom_in_ranges_from_the_fermi_level": {"−1.5 to 0 eV": 0.17, "−0.3 to 0 eV": 0.25, "0 to 0.3 eV": 0.33, "0 to 1.5 eV": 0.32}, "shares_at_the_fermi_level_percent": {"O 2p": 47, "Os 5d": 46, "Sr 4d": 2, "Zn 3d": 2, "the rest": 4}, "states_at_the_fermi_level_per_eV_per_atom_of_its_element": {"Sr 4d": 0.039, "Zn 3d": 0.032, "Os 5d": 0.95, "O 2p": 0.2}}, "structure": {"cell": {"a": 5.593, "b": 5.852, "c": 7.342, "alpha": 105.96, "beta": 99.52, "gamma": 109.28}, "sites": [["Sr", "2i", 0.3486, 0.6837, 0.2136], ["Zn", "2i", 0.3122, 0.69, 0.735], ["Os", "1a", 0, 0, 0], ["Os", "1b", 0, 0, 0.5], ["O", "2i", 0.0675, 0.9513, 0.2496], ["O", "2i", 0.0741, 0.7001, 0.8962], ["O", "2i", 0.255, 0.3373, 0.5905], ["O", "2i", 0.2744, 0.8816, 0.569], ["O", "2i", 0.366, 0.2244, 0.0572]], "relaxed_in": "r²SCAN", "starting_structure": "a calculated one from the Alexandria database"}, "ground_state": {"method": "r²SCAN", "program": "our DFT code", "energy_above_hull_meV_per_atom": 15, "magnetic_order": "ferrimagnetic", "kind_of_order_is_decided_in_this_method": false}, "notes_on_the_results": {"notes": ["Within 1.5 eV of the Fermi level the density of states, per eV and atom and averaged over about 0.1 eV, is highest (0.58) at +1.10 eV. It stays above half of that from +0.68 to +1.33 eV. Unaveraged, it is under 0.002, as in a gap or a very light band, from about −1.58 to −0.83 eV.", "The remaining notes are on the crystal's structure and ground state.", "The crystal's relaxation began in space group C2/c with 16 atoms in the primitive cell, and didn't keep that symmetry.", "The magnetic order is undecided, since the lowest states are too close to rank with confidence."]}, "run_times": {"this_property": ["Our DFT code, r²SCAN single point with density of states, 2 runs (32 atoms, 168 k-points, 840-point k-mesh for the density of states, spin-polarised): 14 to 20 min each on 16 vCPUs (Intel Xeon).", "Of these, the runs added for the analysis of the shells (methods run: r²SCAN) used 5.4 vCPU-hours.", "Of these, the runs added for the analysis of the Fermi level (methods run: r²SCAN) used 3.8 vCPU-hours.", "A calculation may also rest on runs that weren't added for it."]}}